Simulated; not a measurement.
{"material": "amorphous Zr₀.₉Hf₀.₁O₂ on SiGe", "family": "amorphous insulators on silicon, germanium and other cubic channels", "design": {"channel": "SiGe", "host": "Zr", "guest": "Hf", "share": 0.1, "nitrogen": 0}, "what": "one cell of amorphous Zr₀.₉Hf₀.₁O₂", "formula": "Hf3Zr30O66", "method": "Quenched from the melt with the learned potential PET-MAD, which also gave the vibrations, and relaxed with its cell in r²SCAN (our DFT code). The gap with vibrations is from one snapshot, so its difference from the gap at rest is noisy. A gap is at Γ. It passes over one filled level for every 20 anions, and up to as many empty ones that are spread over fewer than ten atoms. The optical permittivity is from r²SCAN in VASP.", "check_against_measurements": {"summary": "This method failed its check, against internal photoemission from one group on 12 channels and photoemission from seven groups on silicon. Between channels, a change in the insulator's conduction edge over the channel's valence edge was 0.68 eV off (root mean square), where 0.5 was allowed and predicting no change gives 0.70. A change of insulator was 0.69 eV off for electrons, against 0.64, and 0.87 for holes, against 0.92. Without silica, both were about twice as far off as predicting no change. Against internal photoemission, the conduction edges of insulators other than silica lay 0.5 eV too low on silicon, on average, and 0.5 eV too high on germanium. Barriers for holes were 0.7 eV too high on average, and Al₂O₃'s and HfO₂'s on silicon 0.9 to 2.3 eV too high. Nine of the alloy channels weren't compared, SiGe among them. The channel's gap, which the barrier for electrons subtracts, is unchecked, as are the density, the permittivity and the bonds.", "properties": {}}, "caveats": ["By our own rule, a cell is partly crystallised if its cations' strongest Bragg peak is over half a perfect crystal's. Glassy ones have 0.15 to 0.4 of it, and some lie between.", "The hybrid's gaps of these glasses can miss those of real films by about 2 eV either way. Silica's is 9.9 eV against a measured 8.9 (Afanas'ev and Stesmans, 2000)."], "quench_ps": 13.8, "partly_crystallised": true, "density_g_cm3": 5.65, "optical_permittivity_zz": 4.495, "gap_ev": {"r2scan": 4.349, "hse06": 5.463, "dielectric_dependent_pbe0": 5.964, "dielectric_dependent_pbe0_with_vibrations": 5.889}, "cations": {"Hf": {"anions_around": 5.667, "median_bond_angstrom": 2.043}, "Zr": {"anions_around": 6.833, "median_bond_angstrom": 2.145}}, "largest_force_left_ev_angstrom": 0.04, "structure_from_learned_potential": {"lattice_angstrom": [[10.842, 0.0, 0.0], [0.0, 10.842, 0.0], [0.0, 0.0, 10.842]], "sites_fractional": [["O", 0.52, 0.4583, 0.8843], ["Zr", 0.2058, 0.9162, 0.1373], ["O", 0.716, 0.1574, 0.4324], ["O", 0.8368, 0.6907, 0.2781], ["Zr", 0.2451, 0.6223, 0.3063], ["Zr", 0.9061, 0.3801, 0.9177], ["O", 0.9125, 0.3952, 0.5503], ["Zr", 0.1118, 0.3528, 0.1721], ["O", 0.8011, 0.224, 0.985], ["O", 0.8785, 0.0032, 0.919], ["Zr", 0.1308, 0.7694, 0.6138], ["O", 0.5706, 0.6457, 0.3117], ["O", 0.3552, 0.494, 0.3945], ["O", 0.2755, 0.2984, 0.0799], ["O", 0.553, 0.2423, 0.9767], ["Zr", 0.0396, 0.9703, 0.8217], ["Zr", 0.3625, 0.461, 0.0196], ["Zr", 0.5761, 0.1584, 0.5555], ["O", 0.88, 0.2692, 0.7609], ["Zr", 0.3415, 0.7363, 0.8572], ["O", 0.8923, 0.7198, 0.5123], ["O", 0.7256, 0.7759, 0.836], ["O", 0.4198, 0.9055, 0.8034], ["Hf", 0.702, 0.0363, 0.2905], ["O", 0.9165, 0.7598, 0.0152], ["O", 0.4379, 0.1258, 0.4172], ["O", 0.2033, 0.1294, 0.5424], ["O", 0.0535, 0.1716, 0.2156], ["O", 0.0742, 0.6869, 0.2116], ["O", 0.0404, 0.2534, 0.0026], ["O", 0.2687, 0.807, 0.013], ["O", 0.8033, 0.9727, 0.1472], ["Zr", 0.9885, 0.7905, 0.3446], ["O", 0.5857, 0.1305, 0.1749], ["O", 0.0113, 0.481, 0.0438], ["O", 0.9406, 0.0655, 0.6892], ["O", 0.7959, 0.5249, 0.7944], ["O", 0.8139, 0.9093, 0.3935], ["O", 0.047, 0.6005, 0.6639], ["Zr", 0.1923, 0.4957, 0.7431], ["Zr", 0.0371, 0.2492, 0.6452], ["Zr", 0.3159, 0.0265, 0.6846], ["Hf", 0.5463, 0.4644, 0.355], ["O", 0.1955, 0.8826, 0.7678], ["O", 0.3016, 0.352, 0.8539], ["O", 0.6354, 0.2382, 0.7205], ["Zr", 0.649, 0.5975, 0.897], ["O", 0.7063, 0.3869, 0.2979], ["Zr", 0.591, 0.8708, 0.7368], ["Zr", 0.4766, 0.288, 0.8099], ["O", 0.1372, 0.6977, 0.4375], ["O", 0.0492, 0.3959, 0.7907], ["O", 0.7658, 0.4625, 0.0337], ["O", 0.2397, 0.5045, 0.1663], ["O", 0.6382, 0.004, 0.8841], ["O", 0.3245, 0.0516, 0.0772], ["O", 0.7153, 0.0206, 0.6545], ["Zr", 0.5018, 0.0624, 0.0156], ["Zr", 0.3211, 0.2904, 0.4782], ["O", 0.0411, 0.9413, 0.2418], ["O", 0.706, 0.556, 0.4975], ["O", 0.568, 0.8943, 0.0772], ["Hf", 0.4056, 0.9453, 0.413], ["O", 0.6842, 0.8048, 0.5848], ["O", 0.5745, 0.8927, 0.3369], ["O", 0.2629, 0.9925, 0.3074], ["O", 0.4015, 0.2072, 0.6488], ["Zr", 0.7085, 0.7265, 0.419], ["Zr", 0.1113, 0.0867, 0.3781], ["O", 0.5161, 0.3371, 0.4866], ["O", 0.5103, 0.4169, 0.1713], ["O", 0.9702, 0.832, 0.7134], ["O", 0.1496, 0.1286, 0.7792], ["O", 0.69, 0.6886, 0.0653], ["Zr", 0.8617, 0.3142, 0.381], ["O", 0.4921, 0.987, 0.5939], ["Zr", 0.9299, 0.1072, 0.0906], ["O", 0.1961, 0.3672, 0.6012], ["Zr", 0.515, 0.7416, 0.1606], ["O", 0.3858, 0.1243, 0.8648], ["O", 0.0394, 0.9209, 0.4907], ["O", 0.9736, 0.4181, 0.2833], ["O", 0.2719, 0.6649, 0.6904], ["O", 0.9745, 0.1858, 0.4697], ["Zr", 0.9032, 0.6148, 0.1181], ["Zr", 0.2231, 0.1735, 0.957], ["Zr", 0.8612, 0.9158, 0.5805], ["Zr", 0.6697, 0.3076, 0.1224], ["O", 0.451, 0.64, 0.0262], ["Zr", 0.7574, 0.8607, 0.998], ["O", 0.2541, 0.5707, 0.9084], ["O", 0.2901, 0.8869, 0.5483], ["O", 0.5185, 0.6941, 0.7934], ["O", 0.8164, 0.1973, 0.2207], ["O", 0.3488, 0.7719, 0.2609], ["Zr", 0.7759, 0.125, 0.7992], ["O", 0.1017, 0.0181, 0.0043], ["Zr", 0.8639, 0.5569, 0.6192], ["O", 0.2062, 0.2728, 0.3395]]}, "structure_after_r2scan": {"lattice_angstrom": [[10.816, 0.11, -0.069], [0.11, 10.802, 0.32], [-0.069, 0.32, 10.897]], "sites_fractional": [["O", 0.5147, 0.4625, 0.8766], ["Zr", 0.2127, 0.9092, 0.1357], ["O", 0.7136, 0.1581, 0.4329], ["O", 0.8256, 0.6955, 0.2847], ["Zr", 0.2326, 0.6171, 0.2978], ["Zr", 0.9051, 0.3812, 0.9147], ["O", 0.9195, 0.3919, 0.5427], ["Zr", 0.1092, 0.3509, 0.1658], ["O", 0.8016, 0.2184, 0.9846], ["O", 0.8839, 0.9936, 0.9232], ["Zr", 0.1409, 0.7794, 0.6059], ["O", 0.5659, 0.6429, 0.322], ["O", 0.3469, 0.4848, 0.3876], ["O", 0.2727, 0.2939, 0.0806], ["O", 0.552, 0.2452, 0.9764], ["Zr", 0.046, 0.9651, 0.8249], ["Zr", 0.358, 0.4582, 0.0171], ["Zr", 0.5796, 0.1672, 0.5596], ["O", 0.8871, 0.2663, 0.7631], ["Zr", 0.3384, 0.7382, 0.8547], ["O", 0.8959, 0.7221, 0.5146], ["O", 0.7272, 0.7759, 0.8485], ["O", 0.4248, 0.9086, 0.8129], ["Hf", 0.7051, 0.0378, 0.2942], ["O", 0.9129, 0.7482, 0.0343], ["O", 0.4341, 0.1413, 0.4194], ["O", 0.2019, 0.1323, 0.5454], ["O", 0.0511, 0.1687, 0.2177], ["O", 0.0568, 0.6616, 0.2273], ["O", 0.0423, 0.2547, 0.0009], ["O", 0.2446, 0.8093, 0.997], ["O", 0.7994, 0.9738, 0.148], ["Zr", 0.9829, 0.7891, 0.3443], ["O", 0.5827, 0.128, 0.1756], ["O", 0.0034, 0.4801, 0.0403], ["O", 0.946, 0.0638, 0.6908], ["O", 0.7949, 0.5253, 0.7956], ["O", 0.8189, 0.9123, 0.3943], ["O", 0.0592, 0.6086, 0.6475], ["Zr", 0.193, 0.4981, 0.7401], ["Zr", 0.0377, 0.2485, 0.6387], ["Zr", 0.3196, 0.0339, 0.6906], ["Hf", 0.5375, 0.4599, 0.3412], ["O", 0.2012, 0.8856, 0.7603], ["O", 0.2982, 0.3515, 0.8537], ["O", 0.6367, 0.2398, 0.7226], ["Zr", 0.6478, 0.5972, 0.8953], ["O", 0.7017, 0.3891, 0.2921], ["Zr", 0.5954, 0.8742, 0.7414], ["Zr", 0.4773, 0.2948, 0.8069], ["O", 0.149, 0.7143, 0.4303], ["O", 0.0367, 0.415, 0.7811], ["O", 0.76, 0.4543, 0.0307], ["O", 0.2362, 0.5017, 0.1585], ["O", 0.6418, 0.0044, 0.8906], ["O", 0.3297, 0.0436, 0.0746], ["O", 0.7206, 0.0236, 0.6609], ["Zr", 0.507, 0.0608, 0.0159], ["Zr", 0.317, 0.2984, 0.4776], ["O", 0.0443, 0.9325, 0.2307], ["O", 0.7215, 0.5596, 0.515], ["O", 0.5689, 0.887, 0.0873], ["Hf", 0.4119, 0.9617, 0.4212], ["O", 0.6922, 0.811, 0.5919], ["O", 0.5746, 0.8988, 0.3519], ["O", 0.2662, 0.9894, 0.3092], ["O", 0.4019, 0.2159, 0.6486], ["Zr", 0.7076, 0.7275, 0.4301], ["Zr", 0.1163, 0.0846, 0.3805], ["O", 0.5198, 0.3435, 0.487], ["O", 0.5037, 0.4204, 0.1631], ["O", 0.9779, 0.8305, 0.7147], ["O", 0.1531, 0.1295, 0.7812], ["O", 0.6866, 0.674, 0.0714], ["Zr", 0.8587, 0.3128, 0.3798], ["O", 0.4952, 0.9975, 0.6009], ["Zr", 0.9345, 0.099, 0.0921], ["O", 0.1932, 0.369, 0.6015], ["Zr", 0.5146, 0.7267, 0.1547], ["O", 0.3904, 0.1282, 0.8652], ["O", 0.041, 0.9244, 0.4865], ["O", 0.9603, 0.4196, 0.2702], ["O", 0.2801, 0.6661, 0.6892], ["O", 0.9739, 0.1816, 0.4684], ["Zr", 0.8904, 0.5958, 0.1358], ["Zr", 0.2243, 0.175, 0.9553], ["Zr", 0.8644, 0.9172, 0.5832], ["Zr", 0.6706, 0.3024, 0.1182], ["O", 0.4467, 0.6438, 0.0135], ["Zr", 0.76, 0.854, 0.0097], ["O", 0.2476, 0.5709, 0.9047], ["O", 0.2985, 0.8959, 0.5524], ["O", 0.5218, 0.6986, 0.7846], ["O", 0.8151, 0.195, 0.2216], ["O", 0.337, 0.7577, 0.2309], ["Zr", 0.7815, 0.1232, 0.8027], ["O", 0.1035, 0.023, 0.0046], ["Zr", 0.8784, 0.5504, 0.625], ["O", 0.1975, 0.2774, 0.3404]]}, "run_times": ["r²SCAN and HSE06 on the channel's crystal in our DFT code (8 atoms): 40 s on 16 vCPUs (AMD EPYC).", "melt, quench and vibrations of the glass with PET-MAD, 6 runs (99 atoms): 2,124 to 2,845 s each on 4 vCPUs (AMD EPYC).", "r²SCAN relaxation of the glass in our DFT code, 6 runs (99 atoms): 138 to 307 s each on 16 vCPUs (AMD EPYC).", "levels of the glass in our DFT code, once with HSE06 and twice with dielectric-dependent PBE0, 6 runs (99 atoms): 221 to 571 s each on 16 vCPUs (AMD EPYC, Intel Xeon).", "melt and quench of the insulator on the channel with PET-MAD, 10 runs (221 atoms): 584 to 1,356 s each on 16 vCPUs (AMD EPYC, Intel Xeon).", "r²SCAN relaxation of the stack in our DFT code, 10 runs (221 atoms): 217 to 751 s each on 16 vCPUs (AMD EPYC, Intel Xeon)."]}